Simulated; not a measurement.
{"formula": "Sr2AuIn7", "space_group": "P4mm", "property": "electric field gradients and quadrupole couplings", "method": {"name": "r²SCAN", "program": "dft", "known_error": "These runs use's own PAW data, which differ from the ground state's."}, "notes": ["The gradients are for atoms at rest. Vzz is the tensor's principal value of largest size. A coupling is the size of eQVzz/h, for the isotope's tabulated quadrupole moment Q (Stone, IAEA, INDC(NDS)-0833, 2021). A site's number counts its element's sites in the structure's order.", "Spin–orbit coupling is left out, which can move the gradients at and beside Au and In. In our tests it moved some heavy elements' by next to nothing, and Bi's in Bi₂Se₃ by over half."], "caution": "Some of these results are doubtful; see the notes after them.", "values": {"sites": {"Sr1": {"Vzz_1e21_V_per_m2": 2.33, "asymmetry": 0.0, "isotope": "87Sr", "quadrupole_coupling_size_MHz": 17.2, "highest_NQR_line_MHz": 2.86}, "Sr2": {"Vzz_1e21_V_per_m2": 3.15, "asymmetry": 0.0, "isotope": "87Sr", "quadrupole_coupling_size_MHz": 23.2, "highest_NQR_line_MHz": 3.87}, "Au": {"Vzz_1e21_V_per_m2": -12.6, "asymmetry": 0.0, "Vzz_axis": "along c (towards a neighbouring In)", "isotope": "197Au", "quadrupole_coupling_size_MHz": 166, "highest_NQR_line_MHz": 83.1}, "In1": {"Vzz_1e21_V_per_m2": -9.92, "asymmetry": 0.0, "isotope": "115In", "quadrupole_coupling_size_MHz": 185, "highest_NQR_line_MHz": 30.9}, "In2": {"Vzz_1e21_V_per_m2": -1.42, "asymmetry": 0.0, "isotope": "115In", "quadrupole_coupling_size_MHz": 26.6, "highest_NQR_line_MHz": 4.43}, "In3": {"Vzz_1e21_V_per_m2": -3.95, "asymmetry": 0.0, "isotope": "115In", "quadrupole_coupling_size_MHz": 73.7, "highest_NQR_line_MHz": 12.3}, "In4": {"Vzz_1e21_V_per_m2": -7.7, "asymmetry": 0.86, "isotope": "115In", "quadrupole_coupling_size_MHz": 144, "highest_NQR_line_MHz": 22.5}, "In5": {"Vzz_1e21_V_per_m2": -8.77, "asymmetry": 0.11, "isotope": "115In", "quadrupole_coupling_size_MHz": 164, "highest_NQR_line_MHz": 27.2}}}, "structure": {"cell": {"a": 4.706, "c": 12.466}, "sites": [["Sr", "1a", 0, 0, 0], ["Sr", "1b", 0.5, 0.5, 0.4856], ["Au", "1a", 0, 0, 0.3797], ["In", "1a", 0, 0, 0.5948], ["In", "1b", 0.5, 0.5, 0.1093], ["In", "1b", 0.5, 0.5, 0.8847], ["In", "2c", 0.5, 0, 0.2552], ["In", "2c", 0.5, 0, 0.7412]], "relaxed_in": "r²SCAN", "starting_structure": "a guess, made by putting other elements into another crystal's structure, and relaxing or resizing it with learned potentials"}, "ground_state": {"method": "r²SCAN", "program": "dft", "energy_above_hull_meV_per_atom": 0, "magnetic_order": "none"}, "notes_on_the_results": {"notes": ["By Löwdin's projections in the DFT code, Au's d orbitals hold 9.63 electrons, and dxy + dx²−y² − (dxz + dyz)/2 − dz² is 0.00, with z along the axis of Vzz. These counts move charge from anions to cations, so they compare only between sites with like neighbours, and to about 0.03 electron. A positive imbalance makes Vzz more positive, but uneven p orbitals, which aren't counted, often outweigh it.", "The gradient at Au is less sure than the known error says. Those of linear gold(I) were 11 to 38% too small, and those of square-planar gold(III) up to 1.9 mm/s off, most of all where the measured one is near zero.", "At Sr1, Sr2, In1, In2, In3, In4 and In5, a coarser mesh of k-points may change the gradient by up to a quarter, or by 0.04 × 10²¹ V/m² where it is small.", "Where the asymmetry is near 1, Vzz's sign and axis say little."]}, "run_times": {"this_property": ["r²SCAN single point with electric field gradients (10 atoms, 1,568 k-points): 2.9 min on 4 vCPUs (Intel Xeon).", "r²SCAN single point with electric field gradients on a coarser k-mesh as a check (10 atoms, 726 k-points): 40 s on 4 vCPUs (Intel Xeon).", "r²SCAN single point (10 atoms, 324 k-points): 36 s on 4 vCPUs (AMD EPYC).", "Together these used 16 vCPU-minutes."]}}